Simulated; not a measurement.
{"formula": "CsPbCl3", "space_group": "Pm-3m", "property": "Bader charges", "method": {"name": "r²SCAN+rVV10, with Bader's analysis of the density", "program": "our DFT code", "known_error": "In our tests on over 100 crystals, our DFT code's and VASP's mean charges of an element differed by 0.01 e in the median, and by about 0.3 e at most, in perchlorates, where our DFT code's match a calculation with all the electrons."}, "notes": ["A Bader charge is not an oxidation state: in a salt it's usually smaller, and in an alloy it also counts how the atoms share the space.", "Our own script averages the atoms' charges, and gives any maximum of the density on a bond between two like atoms of a non-metal or metalloid to those atoms.", "The values leave out spin–orbit coupling.", "The remaining notes are on the crystal's structure and ground state.", "A real form can lie above another if it is made at high pressure or temperature. DFT can also misrank two forms, as r²SCAN puts rutile above anatase, and hcp Co above bcc.", "Without spin–orbit coupling, the gap in r²SCAN+rVV10 of a halide of Tl or Pb is typically about 10% too narrow.", "With spin–orbit coupling a gap in r²SCAN+rVV10 is usually too narrow, so it needn't be nearer the real one than the gap without."], "caution": "The crystal's structure or ground state is in some doubt; see the notes after the results.", "structure": {"cell": {"a": 5.627}, "sites": [["Cs", "1a", 0, 0, 0], ["Pb", "1b", 0.5, 0.5, 0.5], ["Cl", "3c", 0, 0.5, 0.5]], "relaxed_in": "r²SCAN+rVV10", "starting_structure": "a calculated one from the Materials Project"}, "values": {"mean_charges_e": {"Cs": 0.9, "Pb": 1.32, "Cl": -0.74}, "mean_basin_volumes_Å3": {"Cs": 43.7, "Pb": 22.7, "Cl": 36.5}}, "ground_state": {"method": "r²SCAN+rVV10", "program": "our DFT code", "energy_above_hull_meV_per_atom": 27, "magnetic_order": "none"}, "notes_on_the_results": {"notes": ["The remaining notes are on the crystal's structure and ground state.", "Another structure of this formula, one built by analogy with a form of CsPbBr₃, in space group Pnma, lies 17 meV per atom below the crystal."]}, "run_times": {"this_property": ["Our DFT code, r²SCAN+rVV10 single point with Bader charges (5 atoms, 256 k-points): 10 s on 4 vCPUs (AMD EPYC)."]}}